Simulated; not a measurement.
{"formula": "Cs4PbBr6", "space_group": "R-3c", "property": "an insulator's band gap by Slater's half-occupation idea, a semilocal stand-in for GW", "method": {"name": "the DFT-1/2 method, starting from the crystal as relaxed in r²SCAN+rVV10", "program": "VASP 6.6.1; Quantum ESPRESSO 7.5 for the free atoms' tabulated potentials", "run_in": "PBEsol-1/2", "in_general": "Ferreira, Marques and Teles's method (2008) adds to PBEsol the change in an atom's potential on losing half an electron, cut off to give the widest gap. It is self-consistent, without spin–orbit coupling. Against Tran and Blaha's measured gaps (2017), ours average 0.3 eV too wide for 32 semiconductors (at worst 1.0), and too narrow for five wide-gap oxides (0.5), seven wide-gap halides (1.0), and copper(I) oxide and halides (0.9). Quantum ESPRESSO's atomic code gives that change in the potential, and VASP the levels. Our own scripts trim the change, add it to the PAW data, choose the shells and radii, and find the band edges.", "caveats": ["Its base functional and its rule for d shells were kept here partly because the alternatives overshot measured gaps further, and this crystal may have been among those compared."]}, "structure": {"cell": {"a": 13.597, "c": 17.244}, "sites": [["Cs", "6a", 0, 0, 0.25], ["Cs", "18e", 0.3769, 0, 0.25], ["Pb", "6b", 0, 0, 0], ["Br", "36f", 0.0297, 0.1948, 0.398]], "relaxed_in": "r²SCAN+rVV10", "starting_structure": "a measured one from the Crystallography Open Database"}, "values": {"band_gap_in_PBEsol-1/2_in_eV": 5.27, "excess_of_the_least_direct_gap_over_the_band_gap_in_PBEsol-1/2_in_eV": 0}, "notes_on_the_results": {"notes": ["Band gap in PBEsol-1/2, by VASP, on the structure that r²SCAN+rVV10 gave: 5.27 eV, direct, at Γ.", "In plain PBEsol, the valence top's projection on the atoms' orbitals is 76% Br p and 22% Pb s. Pb 6s came to hold a quarter of it once another shell had been corrected. Half an electron was taken from each of Br 4p and Pb 6s.", "The radii were scanned on a coarser k-mesh, where plain PBEsol gives a gap of 3.78 eV. With Br 4p's potential cut off at 1.71, 2.00 and 2.34 Å, the gap is 5.14, 5.28 and 5.09 eV, against 3.90 without it, so 1.98 Å was taken, at the peak of a curve through those. With Pb 6s's potential cut off at 0.91, 1.07 and 1.25 Å, the gap is 5.24, 5.28 and 5.24 eV, against 5.11 without it, so 1.07 Å was taken.", "With the correction, the projection is 71% Br p and 27% Pb s at the valence top, and 60% Pb p and 21% Br p at the conduction bottom. Spin–orbit coupling, which is left out, would lower a bottom of Pb p and narrow the gap.", "Band gap in r²SCAN+rVV10 itself, by our DFT code in the ground state: 4.20 eV, direct, at Γ."]}, "run_times": {"this_calculation": ["VASP, PBEsol-1/2 ground state and band-edge search, with the coarser runs that choose the correction (22 atoms, 3×3×3 k-mesh): 17 min on 16 vCPUs (AMD EPYC)."]}}